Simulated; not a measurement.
{"material": "amorphous Si₈₉Zr₁₁ oxynitride with 20% N", "nominal_atomic_percent": {"N": 12.9, "O": 51.61, "Si": 31.58, "Zr": 3.9}, "how_its_cells_were_made": "The learned potential PET-MAD-S 1.6 cooled 6 melts of about 99 atoms (starting temperature 4100 to 4400 K) at 90 to 97 K/ps, with its pressure corrected to DFT's, to 45% of their starting temperature, and then to 300 K in a few ps. VASP, in r²SCAN+rVV10 without spin, then relaxed each glass's atoms and volume at 0 K. Springs kept the hot anions from pairing. So fast a quench leaves more disorder than a real glass has, and the composition may really crystallise or unmix.", "cell": "Number 3 of 6. One cell's values scatter about the glass's.", "atoms_in_the_cell": {"N": 12, "O": 50, "Si": 30, "Zr": 4}, "structure": {"method": "A learned potential's quench, last relaxed in r²SCAN+rVV10 by our DFT code.", "cubic_cell_side_angstrom": 10.713, "positions_angstrom": {"N": [[1.85, 6.77, 0.17], [5.96, 0.85, 1.99], [7.65, 7.77, 4.76], [0.96, 10.4, 2.98], [8.94, 10.46, 9.27], [7.85, 8.28, 10.26], [1.04, 7.51, 2.98], [7.43, 2.88, 3.11], [7.38, 9.24, 2.05], [5.83, 3.63, 0.79], [0.43, 4.34, 10.23], [5.86, 4.5, 9.14]], "O": [[5.57, 10.41, 5.55], [8.38, 3.05, 5.75], [3.94, 1.82, 5.48], [6.59, 9.35, 8.0], [5.92, 3.54, 5.26], [8.45, 4.63, 10.24], [6.4, 1.38, 7.63], [6.02, 6.68, 2.85], [0.28, 3.12, 5.92], [3.34, 0.7, 2.3], [0.95, 0.31, 8.49], [4.95, 9.18, 3.3], [10.24, 6.51, 5.3], [6.61, 6.86, 8.31], [0.77, 0.65, 5.49], [8.85, 1.01, 1.67], [10.54, 8.19, 9.68], [9.53, 1.36, 7.39], [3.01, 10.17, 4.75], [8.27, 10.6, 5.26], [1.92, 5.0, 1.79], [4.39, 9.5, 1.01], [1.72, 2.23, 3.65], [4.46, 7.06, 4.82], [5.84, 0.12, 9.98], [9.8, 3.33, 1.6], [3.34, 10.58, 7.2], [8.42, 6.7, 2.12], [7.89, 5.2, 4.23], [4.55, 2.29, 9.47], [4.95, 8.37, 9.65], [9.59, 3.73, 8.06], [7.24, 5.24, 6.74], [1.49, 9.21, 0.7], [1.3, 1.95, 1.08], [3.51, 4.43, 4.98], [9.62, 6.18, 8.37], [2.14, 8.68, 8.78], [4.49, 5.72, 7.04], [10.19, 1.93, 9.99], [0.8, 8.78, 5.27], [9.87, 2.02, 3.86], [9.83, 8.78, 1.45], [4.66, 2.97, 3.12], [3.58, 7.07, 2.3], [8.95, 8.55, 7.51], [2.11, 6.48, 5.52], [3.2, 4.4, 10.27], [3.28, 10.69, 9.71], [7.27, 2.23, 9.9]], "Si": [[5.95, 1.56, 9.13], [4.45, 3.14, 4.71], [7.05, 3.86, 10.24], [3.64, 5.92, 5.63], [0.86, 7.24, 4.76], [7.52, 6.61, 3.52], [4.53, 9.83, 10.19], [4.66, 10.5, 2.23], [1.35, 8.19, 10.13], [4.73, 7.51, 3.3], [1.8, 1.14, 2.41], [6.48, 8.21, 9.12], [9.61, 2.89, 6.74], [5.95, 2.57, 2.21], [1.83, 5.07, 0.12], [2.08, 6.63, 1.92], [4.06, 0.2, 5.76], [4.66, 3.77, 10.16], [0.1, 2.87, 0.42], [0.51, 2.05, 4.72], [0.6, 9.0, 2.07], [8.35, 8.09, 1.3], [8.96, 2.33, 2.58], [9.75, 4.84, 9.22], [1.39, 10.14, 4.65], [2.38, 10.27, 8.44], [7.39, 3.7, 4.64], [10.16, 0.82, 8.85], [5.98, 5.48, 7.73], [9.16, 8.77, 9.13]], "Zr": [[7.57, 10.69, 0.67], [8.65, 6.74, 6.51], [7.75, 10.66, 7.14], [7.03, 9.6, 4.14]]}}, "density": {"method": "The volume that VASP's r²SCAN+rVV10 gave after the learned potential's quench.", "known_error": "It was 4% from the measured density (root mean square) in 45 oxide glasses and dense films.", "g_per_cm3": 2.94}, "thermal_conductivity": {"method": "Calculated by the harmonic theory of Allen and Feldman, in r²SCAN+rVV10 without spin, by our plane-wave PAW DFT code. That relaxed the cell's atoms again at its volume, to 0.003 eV/Å, and found its force constants by perturbation theory, at 500 eV and Γ. They were interpolated to 4×4×4 wavevectors, with the long-ranged forces of the Born charges. A mode's diffusivity sums its couplings to the others by the heat flux, and we gave that sum's delta function a Gaussian's standard deviation of 1.6 meV, which is four spacings of the lower half of the modes. The modes have Bose–Einstein statistics, and the structure is frozen at every temperature. Anharmonicity, the long free paths of sound waves, any electrons' heat and a film's interfaces are left out.", "known_error": "It usually reads low, and it failed its check on films. For about 55 bulk oxide glasses at room temperature, it gave a median 0.8 of the measured value, and 0.65 to 1.1 for eight in ten. About a quarter of those were measured as diffusivities, which we multiplied by our own heat capacities. For 19 oxide and nitride films the median was 0.8 too, but that range was 0.5 to 1.6, and it predicted the changes between one laboratory's films no better than assuming none. In–Zn and In–Ga–Zn oxides read 0.45 to 0.75, and no oxide of Hf or Zr could be checked. Other temperatures are nearly unchecked, and the cold values can be much lower still, as Si₃N₄'s was at 100 K.", "at_300_k_w_per_m_k": 0.988, "along_x_y_and_z_at_300_k_w_per_m_k": [0.967, 0.977, 1.02], "by_temperature_w_per_m_k": {"100 K": 0.448, "150 K": 0.65, "200 K": 0.797, "250 K": 0.906, "300 K": 0.988, "400 K": 1.1, "500 K": 1.17, "600 K": 1.22}}, "dielectric_response": {"method": "Perturbation theory in r²SCAN+rVV10 by our DFT code, on a shifted 2×2×2 mesh, with the ions' part from the harmonic modes at Γ. One soft mode can dominate that part in a cell.", "known_error": "These weren't themselves checked against measurements. In 356 oxide cells both constants were a median 2% above those of a method in VASP, whose static constant erred by about 25% against measured oxides. That one was 1.6 to 1.8 times too high for five of nine films with much La or Zr, and only 0.4 to 0.6 of the four highest measured constants, those of Nb₂O₅, SrTa₂O₆, LaLuO₃ and a bismuth borate.", "electronic_dielectric_constant": 2.88, "static_dielectric_constant": 6.82, "mean_born_charges_e": {"N": -2.19, "O": -1.81, "Si": 3.31, "Zr": 4.38}}, "run_times": ["r²SCAN+rVV10 relaxation, perturbation theory with a field and Allen–Feldman sums in our DFT code (96 atoms): 362 s on 16 vCPUs (AMD EPYC)."]}